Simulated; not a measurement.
{"formula": "Bi4Ta2O11", "space_group": "P-1", "property": "lattice thermal conductivity", "of": {"temperature_K": 300}, "method": {"name": "the phonons' Boltzmann equation with three-phonon, four-phonon and isotope scattering, and wave-like tunnelling between branches, on forces from r²SCAN", "program": "The DFT code, phono3py 4.13 and FourPhonon 1.3, with our own scripts for the force constants", "known_error": "In our test of r²SCAN near 300 K on 7 crystals with such strongly damped phonons, it was typically a factor of 1.4 from the measured value, and mostly too low."}, "notes": ["The crystal is taken as perfectly ordered, and any mixing of its elements on one kind of site, as in a solid solution, would usually lower the conductivity, and greatly if their masses differ widely.", "The conductivity is a mean over directions, for the perfect lattice as it is at 0 K, whether or not that survives to this temperature.", "The force constants were fitted to the forces in 142 randomly displaced supercells, with Born charges found by perturbation theory with r²SCAN.", "The strongest bonds set the cubic forces' share, which says little of a loosely held atom.", "The carriers' medians are weighted by the heat that each mode carries, and that of the free path needn't be the product of the other two. These medians follow whichever modes still carry the heat, so more scattering can raise them.", "Branches are counted from the lowest at each wavevector.", "The phonons' mesh has 175 wavevectors, and a listed mode's share of the heat is that of all its equivalent wavevectors together. The modes nearest Γ also stand for the longer waves that the mesh misses, so their shares, and those of the lowest frequencies, depend on the mesh. The four-phonon rates are sampled at random, so the lifetime and share of a mode that is scattered mostly that way can be far off.", "Tunnelling between branches is in the conductivity, and is left out of the shares of the heat and of the medians.", "The grains' walls are taken to scatter every phonon. The values by axis within one grain have the bulk crystal's tunnelling.", "An element's sites are numbered in the order in which the structure lists them.", "Wavevectors q are in the reciprocal axes of the conventional cell.", "The vibrations are calculated without spin–orbit coupling, which can shift them with such heavy atoms.", "The remaining notes are on the crystal's structure and ground state.", "With spin–orbit coupling a gap in r²SCAN is usually too narrow, so it needn't be nearer the real one than the gap without."], "caution": "Some of these results are doubtful; see the notes after them.", "structure": {"cell": {"a": 6.613, "b": 7.668, "c": 9.942, "alpha": 79.01, "beta": 89.57, "gamma": 89.87}, "sites": [["Bi", "2i", 0.0679, 0.0488, 0.3169], ["Bi", "2i", 0.1096, 0.5459, 0.3317], ["Bi", "2i", 0.2491, 0.8732, 0.023], ["Bi", "2i", 0.2644, 0.3749, 0.0196], ["Ta", "2i", 0.4105, 0.2024, 0.6906], ["Ta", "2i", 0.4155, 0.703, 0.6865], ["O", "2i", 0.0408, 0.0875, 0.1049], ["O", "2i", 0.0947, 0.6131, 0.118], ["O", "2i", 0.1316, 0.2576, 0.651], ["O", "2i", 0.1315, 0.6565, 0.673], ["O", "2i", 0.2832, 0.2691, 0.2623], ["O", "2i", 0.2862, 0.8542, 0.2629], ["O", "2i", 0.3428, 0.9464, 0.713], ["O", "2i", 0.3884, 0.1754, 0.8947], ["O", "2i", 0.4123, 0.6335, 0.9014], ["O", "2i", 0.4821, 0.4537, 0.685], ["O", "2i", 0.4941, 0.7823, 0.4998]], "relaxed_in": "r²SCAN", "starting_structure": "a calculated one from the Materials Project"}, "values": {"conductivity_W_per_m_K": 1.5, "conductivity_by_axis_W_per_m_K": {"a": 1.4, "b": 1.9, "c": 1.3}, "principal_conductivities_W_per_m_K": [1.2, 1.5, 1.9], "isotopically_pure_conductivity_W_per_m_K": 1.5, "conductivity_in_100_nm_grains_W_per_m_K": 1.4, "conductivity_by_axis_within_one_100_nm_grain_W_per_m_K": {"a": 1.3, "b": 1.8, "c": 1.2}, "frequency_below_which_heat_is_carried_in_100_nm_grains_cm-1": {"50%": 44, "90%": 330}, "percent_of_heat_by_the_lowest_three_branches_in_100_nm_grains": 52, "lattice_thermal_diffusivity_mm2_per_s": 0.66, "isochoric_heat_capacity_MJ_per_m3_K": 2.34, "heat_carriers": {"median_free_path_nm": 9.1, "median_speed_km_per_s": 1.7, "median_lifetime_ps": 5.3, "percent_of_heat_capacity_that_carries_half_the_heat": 0.7}, "frequency_below_which_heat_is_carried_cm-1": {"50%": 39, "90%": 294}, "percent_of_heat_by_frequency_cm-1": {"0 to 50": 59, "50 to 100": 15, "100 to 150": 6, "150 to 200": 4, "200 to 250": 3, "250 to 300": 2, "300 to 350": 2, "350 to 400": 2, "400 to 450": 1, "450 to 500": 1, "over 500": 5}, "percent_of_heat_by_branch": {"1": 24, "2": 20, "3": 15, "4": 1, "5": 0, "6": 0, "7 to 102": 40}, "modes_that_carry_the_most_heat": [{"branch": 3, "at": "q = (1/7, 0, 0)", "equivalent_wavevectors": 2, "frequency_cm-1": 29, "speed_km_per_s": 3.7, "lifetime_ps": 12, "percent_of_heat": 3.6}, {"branch": 1, "at": "q = (1/7, 0, 0)", "equivalent_wavevectors": 2, "frequency_cm-1": 14, "speed_km_per_s": 2.2, "lifetime_ps": 32, "percent_of_heat": 3.5}, {"branch": 3, "at": "q = (0, 0, 1/5)", "equivalent_wavevectors": 2, "frequency_cm-1": 25, "speed_km_per_s": 3.5, "lifetime_ps": 12, "percent_of_heat": 3.0}, {"branch": 2, "at": "q = (0, 0, 1/5)", "equivalent_wavevectors": 2, "frequency_cm-1": 12, "speed_km_per_s": 1.6, "lifetime_ps": 52, "percent_of_heat": 2.6}, {"branch": 1, "at": "q = (0, 1/5, 0)", "equivalent_wavevectors": 2, "frequency_cm-1": 18, "speed_km_per_s": 2.1, "lifetime_ps": 18, "percent_of_heat": 2.3}, {"branch": 1, "at": "q = (0, 0, 1/5)", "equivalent_wavevectors": 2, "frequency_cm-1": 11, "speed_km_per_s": 1.4, "lifetime_ps": 53, "percent_of_heat": 2.2}, {"branch": 2, "at": "q = (1/7, 0, 0)", "equivalent_wavevectors": 2, "frequency_cm-1": 19, "speed_km_per_s": 2.4, "lifetime_ps": 16, "percent_of_heat": 2.0}, {"branch": 3, "at": "q = (0, 1/5, 0)", "equivalent_wavevectors": 2, "frequency_cm-1": 41, "speed_km_per_s": 3.4, "lifetime_ps": 6.2, "percent_of_heat": 2.0}], "heat_capacity_weighted_anharmonic_linewidth_percent_of_frequency": 6.1, "cubic_forces_at_classical_thermal_displacements_percent_of_harmonic": 15, "four_phonon_percent_of_heat_carrying_phonons_scattering": 16, "tunnelling_percent_of_conductivity": 51}, "ground_state": {"method": "r²SCAN", "program": "dft", "energy_above_hull_meV_per_atom": 0, "magnetic_order": "none"}, "notes_on_the_results": {"notes": ["The direction of the lowest principal value lies 30° from the normal to a and b.", "The conductivity would be 10% higher without four-phonon scattering, and unchanged in the relaxation-time approximation.", "Our own correction for the longest sound waves, which phono3py's mesh samples poorly, gives 8% of the conductivity.", "Tunnelling isn't calculated again for the mean values without four-phonon scattering, with one isotope of each element and in grains, but is held at 0.78 W/(m K).", "By the fitted force constants, the lowest optical mode at Γ is 46 cm⁻¹, with 77% of its kinetic energy on Bi (43% on Bi1 and 24% on Bi2) and 19% on Ta; and the lowest mode of the waves that double the cell, at q = (0, 0, 1/2), is 19 cm⁻¹, with 69% of its kinetic energy on Bi (20% on Bi1 and 16% on Bi2) and 22% on Ta (12% on Ta1 and 10% on Ta2). Under 40 cm⁻¹ the fit can be off by tens of cm⁻¹, and can hide a weak instability.", "At 300 K its phonons are strongly damped. Heat then also shifts their frequencies, which is left out, and can change the value by a third or more.", "A separate calculation of its harmonic spectrum, by frozen waves, found no imaginary mode at its own wavevectors.", "The remaining notes are on the crystal's structure and ground state.", "The ground state's band edges weren't searched for again with spin–orbit coupling, so its gap with that may be too wide.", "Without spin–orbit coupling, a wide gap in r²SCAN of an oxide of Bi is typically within about 10% of the measured edge of absorption."]}, "run_times": {"this_property": ["Drawing of randomly displaced supercells: 8 s on 4 vCPUs (AMD EPYC).", "r²SCAN single point, 146 runs: from 13 s (102 atoms, 2 k-points) to 1.8 min (170 atoms, 2 k-points) on 16 vCPUs, summing to 80 min.", "r²SCAN DFPT permittivity and Born charges with their ground state (34 atoms, 18 k-points, further k-points of its own for the field's response): 47 s on 16 vCPUs (AMD EPYC).", "phono3py and FourPhonon, phonon Boltzmann transport with three-phonon scattering and randomly sampled four-phonon processes, after a fit of force constants to given forces (34 atoms, 175 three-phonon q-points): 30 min on 32 vCPUs (AMD EPYC).", "Together these used 37 vCPU-hours."]}}